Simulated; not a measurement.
{"formula": "Nb2CBi2", "space_group": "R-3m", "property": "band gap", "method": {"name": "HSE06, without phonons or spin–orbit coupling, but for the values that name the coupling", "program": "dft", "known_error": "In our tests HSE06 closed several narrow gaps, of up to 0.3 eV, and an optical one of 0.75 eV. A zero can also be false where the real crystal has a lower symmetry."}, "values": {"band_gap_eV": 0.0, "band_gap_with_spin_orbit_eV": 0.0}, "structure": {"cell": {"a": 3.327, "c": 32.557}, "sites": [["Nb", "6c", 0, 0, 0.367], ["C", "3a", 0, 0, 0], ["Bi", "6c", 0, 0, 0.2255]], "relaxed_in": "r²SCAN+rVV10", "starting_structure": "a calculated one, made by putting other elements into a structure from the Materials Project or the Crystallography Open Database and relaxing it with the learned potential PET-OMat"}, "ground_state": {"method": "r²SCAN+rVV10", "program": "dft", "energy_above_hull_meV_per_atom": 28, "band_gap_eV": 0.0, "band_gap_with_spin_orbit_eV": 0.0, "magnetic_order": "none"}, "notes_on_the_results": {"notes": ["When HSE06 is made self-consistent with spin–orbit coupling, there is still no gap."]}, "run_times": {"this_property": ["HSE06 single point with band energies (5 atoms, 128 k-points, bands at 5 k-points): 15 s on 16 vCPUs (AMD EPYC).", "r²SCAN+SOC single point with band energies (5 atoms, 256 k-points, with a search for the band edges over many further k-points): 6 s on 16 vCPUs (AMD EPYC).", "HSE06+SOC single point with band energies (5 atoms, 128 k-points, bands at 1 k-point): 60 s on 16 vCPUs (AMD EPYC).", "r²SCAN single point, 2 runs (5 atoms): 5 s (100 k-points) and 15 s (1,024 k-points) on 4 vCPUs (AMD EPYC).", "r²SCAN single point with band energies (5 atoms, 432 k-points, bands at 208 k-points): 13 s on 4 vCPUs (AMD EPYC).", "Together these used 24 vCPU-minutes."]}}